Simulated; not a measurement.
{"formula": "CuMoO4", "space_group": "P-1", "property": "orbital make-up of the electronic states", "method": {"name": "r²SCAN, with Löwdin's projections of the states", "program": "our DFT code", "known_error": "In our tests on 61 crystals, our DFT code and VASP agreed within 0.05 eV on a centre and 1 point on a share nine times in ten, but another choice of orbitals often changes a share by 10 to 60% of itself, and typically moves a centre by 0.1 eV, or by 0.3 for an early metal's d and 0.7 for a metal's p."}, "notes": ["Our DFT code projects the states on free atoms' orbitals, made orthogonal by Löwdin's method, and our own script averages over energy, so counts and shares are approximate.", "A shell's centre is the mean energy of the middle 80% of its filled states, over all its element's atoms, and its marks are the means around their 10% and 90% points. Its count includes its share of the bonds, so a formally empty shell has one too.", "What a shell has below the lowest energy that is counted, as in the 2s bands of N, O and F, is left out, so its count can be short.", "Energies are from the valence-band top, and states are counted down to −12 eV. A shell may have gaps between its marks, so its centre is a mean and needn't be a level. Weight in a distant band can pull a mark far out, and the centre too.", "The shares of the highest filled and the lowest empty state are means over any states that are degenerate with them. Those within 0.3 eV can differ, since a flatter band nearby can outweigh that state.", "The rest of the states lies in shells that aren't named, such as most elements' outer s, or in no orbital, as between the atoms. Most metals' empty p shells aren't projected on, so their neighbours' counts and shares take in part of that weight.", "The remaining notes are on the crystal's structure and ground state.", "A non-collinear magnetic order, of which none was calculated, may be lower.", "r²SCAN can choose the wrong magnetic order, or give one to a crystal that really has none."], "caution": "The crystal's structure or ground state is in some doubt; see the notes after the results.", "values": {"filled_shells": {"Cu 3d": {"electrons_per_atom": 9.2, "centre_eV": -1.99, "lower_mark_eV": -4.7, "upper_mark_eV": -0.5}, "Mo 4d": {"electrons_per_atom": 3.4, "centre_eV": -4.79, "lower_mark_eV": -6.4, "upper_mark_eV": -2.0}, "O 2p": {"electrons_per_atom": 4.8, "centre_eV": -3.35, "lower_mark_eV": -6.0, "upper_mark_eV": -0.9}}, "shares_within_0.3_eV_of_the_valence_band_top_percent": {"Cu 3d": 55, "O 2p": 38, "Mo 4d": 3, "the rest": 4}, "shares_within_0.3_eV_of_the_conduction_band_bottom_percent": {"Cu 3d": 54, "O 2p": 28, "Mo 4d": 12, "the rest": 6}, "shares_of_the_highest_filled_state_percent": {"Cu 3d": 54, "O 2p": 40, "Mo 4d": 2, "the rest": 4}, "shares_of_the_lowest_empty_state_percent": {"Cu 3d": 54, "O 2p": 24, "Mo 4d": 16, "the rest": 6}}, "structure": {"cell": {"a": 4.743, "b": 4.86, "c": 5.881, "alpha": 88.53, "beta": 80.57, "gamma": 86.95}, "sites": [["Cu", "2i", 0.011, 0.2476, 0.3465], ["Mo", "2i", 0.464, 0.2565, 0.8247], ["O", "2i", 0.2337, 0.9027, 0.3795], ["O", "2i", 0.2482, 0.4317, 0.6466], ["O", "2i", 0.2807, 0.9543, 0.9085], ["O", "2i", 0.2885, 0.4261, 0.1225]], "relaxed_in": "r²SCAN", "starting_structure": "a measured one from the Crystallography Open Database"}, "ground_state": {"method": "r²SCAN", "program": "our DFT code", "energy_above_hull_meV_per_atom": 0, "magnetic_order": "antiferromagnetic"}, "notes_on_the_results": {"notes": ["The remaining notes are on the crystal's structure and ground state.", "Without a U, the gap in r²SCAN of a compound with moments on an open d shell can be several times too narrow."]}, "run_times": {"this_property": ["Our DFT code, r²SCAN single point with density of states (24 atoms, 80 k-points, 720-point k-mesh for the density of states, spin-polarised): 77 s on 16 vCPUs (AMD EPYC)."]}}